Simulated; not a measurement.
{"material": "amorphous Si₇₄H₂₆ at 1.986 g/cm³", "family": "covalent amorphous films", "design": {"base": "Si", "second": "H", "second_percent": 26, "third": null, "third_percent": 0, "fourth": null, "fourth_percent": 0, "packing": 90}, "nominal_atomic_percent": {"H": 26.0, "Si": 74.0}, "method": "One cell of this glass, which learned potentials quenched from the melt and DFT then relaxed. One cell's values scatter about the glass's. Springs hindered gas molecules from forming while it was hot, and where there is Si they also hinder any O from bonding to C or H. The density is an input. So fast a quench leaves far more dangling bonds than a real film has, and the composition may really crystallise or unmix. VASP then calculated the cells in r²SCAN+rVV10 at one k-point, without spin. A cell counts as relaxed if no force is over 0.15 eV/Å. A learned potential proposes how the ions follow a strain or a field, and directions in which it slides are pinned. That can leave one cell's modulus a fifth too high. The moduli are Voigt's averages, an upper bound. Neighbours are counted within 0.4 Å of the sum of their covalent radii but not across four-membered rings, and their means are over the atoms other than hydrogen. The mean bond length averages each kind of bond's median, and leaves out bonds to hydrogen. The formation energy is from the elements' crystals and molecules, whose runs had their own cutoff and k-meshes, with no correction. The electrons' responses are plain r²SCAN's. The spectrum is of independent electrons on a finer mesh, with the empty bands raised by HSE06's shift. The index is at 633 nm, from ε∞ in a finite field, with that spectrum's dispersion. A defect's absorption can pull a cell's index below √ε∞.", "check_against_measurements": {"summary": "Against measurements on deposited films, at their measured densities, this method's mean error, and its root-mean-square error in a change, were: Young's modulus 15% high and 31% (9 cases, and 4 with no value); index 31% high and 76% (10 cases, and 7 with no value); dielectric constant κ 4% low and 23% (13 cases, and 1 with no value). Over amorphous materials of all sorts, they were 1% high and 2% for 50 bond lengths, and 1% high and 13% for 53 coordination numbers. The index did no better than predicting no change. No formation energy or thermal conductivity was compared.", "properties": {"Young's modulus": {"bar": "missed, with an error in a change of 31%, against a bar of 22% and 143% for predicting no change", "least_change_taken_as_resolved": "37%"}, "dielectric constant κ": {"bar": "missed, with an error in a change of 23%, against a bar of 15% and 40% for predicting no change", "least_change_taken_as_resolved": "27%"}, "mean bond length": {"bar": "missed, with an error in a change of 2.7% among films, against a bar of 2% and 22% for predicting no change", "least_change_taken_as_resolved": "4%"}, "mean coordination number": {"bar": "missed, with an error in a change of 13% (15% among films), against a bar of 10% and 69% for predicting no change", "least_change_taken_as_resolved": "17%"}}, "failed": {"refractive index": "an error in a change of 76%, against a bar of 3.5% and 18% for predicting no change"}}, "atoms_in_the_cell": {"H": 32, "Si": 91}, "density_g_per_cm3": 1.986, "youngs_modulus_gpa": 71.54, "mean_coordination": 3.967, "mean_bond_length_angstrom": 2.345, "formation_energy_ev_per_atom": 0.199, "pressure_gpa": 0.817, "bulk_modulus_gpa": 52.367, "shear_modulus_gpa": 28.114, "hse06_gap_between_levels_at_gamma_ev": 0.255, "failures": ["It gave no response to a field. Its gap in r²SCAN is under 0.25 eV, which is too narrow for a finite field."], "structure_from_the_learned_potential": {"cubic_cell_side_angstrom": 12.934, "positions_angstrom": {"H": [[8.343, 3.945, 1.299], [9.394, 5.978, 10.281], [5.266, 6.035, 1.599], [8.035, 6.016, 12.248], [5.441, 0.115, 12.272], [8.109, 7.953, 10.849], [10.701, 11.606, 8.109], [7.343, 2.149, 1.601], [9.293, 5.745, 2.665], [2.305, 5.14, 0.344], [6.311, 8.367, 7.806], [5.294, 6.649, 9.537], [8.681, 2.58, 9.489], [9.586, 3.922, 12.195], [3.236, 8.36, 11.311], [5.913, 4.006, 12.571], [12.56, 3.944, 11.475], [7.067, 8.074, 0.53], [7.189, 11.905, 0.704], [10.302, 8.376, 9.648], [6.448, 9.515, 10.727], [6.55, 11.767, 11.498], [4.192, 6.56, 12.838], [7.113, 6.605, 9.048], [9.526, 0.492, 8.717], [4.604, 10.887, 12.703], [10.817, 11.154, 10.2], [6.187, 1.915, 10.162], [9.639, 11.094, 12.447], [9.66, 1.36, 10.83], [12.222, 5.617, 10.218], [3.72, 8.72, 0.157]], "Si": [[1.73, 1.759, 10.809], [4.317, 10.823, 7.295], [2.531, 0.446, 3.509], [4.869, 1.002, 0.376], [3.908, 6.793, 9.022], [0.511, 6.054, 9.496], [0.296, 10.818, 6.671], [7.62, 9.635, 5.168], [2.46, 12.803, 9.507], [11.577, 2.948, 8.444], [0.928, 10.363, 2.858], [9.593, 6.63, 7.036], [6.331, 9.693, 7.122], [2.987, 8.773, 9.881], [3.908, 10.919, 9.608], [5.276, 2.629, 9.216], [7.435, 12.159, 2.158], [10.495, 1.365, 0.805], [12.566, 2.13, 1.559], [11.762, 1.475, 5.162], [4.676, 3.179, 12.494], [0.352, 12.449, 8.438], [1.48, 1.987, 0.201], [6.276, 1.31, 2.2], [0.055, 1.516, 7.199], [7.761, 8.348, 1.825], [2.755, 7.932, 5.629], [1.358, 3.946, 4.202], [2.377, 2.212, 6.802], [11.128, 4.767, 7.012], [10.853, 8.722, 3.801], [10.708, 3.639, 5.003], [12.546, 7.18, 3.932], [12.098, 10.707, 4.447], [2.793, 6.424, 12.368], [0.96, 7.465, 0.315], [5.201, 2.806, 3.728], [10.362, 8.538, 8.165], [1.635, 11.267, 0.786], [1.274, 8.047, 2.544], [9.58, 10.71, 7.733], [0.34, 5.5, 7.261], [8.067, 2.244, 6.574], [3.491, 3.317, 10.518], [2.492, 10.209, 6.099], [0.686, 8.373, 9.693], [3.682, 10.115, 0.641], [4.992, 12.854, 6.435], [9.06, 7.753, 4.998], [4.741, 5.924, 2.992], [10.983, 1.093, 11.445], [9.755, 12.555, 2.146], [6.607, 3.714, 7.642], [8.867, 11.555, 5.663], [5.916, 5.476, 6.279], [0.586, 1.747, 3.672], [10.064, 8.826, 1.539], [12.196, 4.916, 3.661], [12.631, 8.777, 11.777], [7.457, 11.326, 8.426], [8.923, 6.843, 11.39], [7.273, 0.034, 6.709], [6.181, 10.926, 10.343], [12.66, 11.008, 12.393], [0.522, 7.418, 6.047], [3.872, 1.441, 5.099], [11.703, 4.303, 1.507], [7.576, 5.835, 7.874], [9.491, 1.945, 8.416], [10.579, 10.932, 0.67], [10.794, 7.512, 12.611], [9.641, 3.548, 0.705], [3.922, 1.11, 8.148], [12.48, 2.702, 10.592], [2.157, 4.453, 6.377], [3.777, 6.18, 6.771], [4.399, 9.935, 2.855], [11.931, 12.108, 10.455], [12.607, 8.864, 7.66], [10.592, 12.495, 4.348], [3.337, 4.091, 2.988], [6.624, 4.823, 4.161], [2.767, 0.37, 1.184], [8.139, 6.486, 3.261], [8.511, 3.021, 4.379], [2.774, 11.131, 4.018], [2.87, 3.736, 0.809], [12.333, 5.811, 12.858], [3.471, 7.847, 3.411], [6.725, 10.075, 3.054], [2.576, 5.421, 10.312]]}}, "structure_relaxed_by_dft": {"cubic_cell_side_angstrom": 12.934, "positions_angstrom": {"H": [[8.358, 3.958, 1.253], [9.433, 5.998, 10.275], [5.205, 6.056, 1.521], [8.013, 6.043, 12.225], [5.427, 0.146, 12.245], [8.172, 8.002, 10.832], [10.732, 11.6, 8.117], [7.356, 2.171, 1.555], [9.32, 5.774, 2.607], [2.298, 5.192, 0.31], [6.381, 8.369, 7.88], [5.244, 6.584, 9.583], [8.677, 2.556, 9.488], [9.636, 3.938, 12.152], [3.195, 8.243, 11.312], [5.9, 4.013, 12.549], [12.55, 3.88, 11.495], [7.091, 8.106, 0.527], [7.185, 11.87, 0.692], [10.353, 8.392, 9.673], [6.437, 9.47, 10.733], [6.527, 11.723, 11.569], [4.269, 6.605, 12.671], [7.097, 6.575, 9.058], [9.536, 0.452, 8.68], [4.594, 10.961, 12.71], [10.859, 11.058, 10.199], [6.229, 1.968, 10.193], [9.617, 11.116, 12.46], [9.627, 1.318, 10.842], [12.136, 5.639, 10.196], [3.771, 8.761, 0.128]], "Si": [[1.739, 1.76, 10.799], [4.334, 10.799, 7.338], [2.524, 0.445, 3.497], [4.868, 1.02, 0.369], [3.886, 6.75, 8.995], [0.449, 6.056, 9.499], [0.299, 10.83, 6.671], [7.622, 9.629, 5.185], [2.473, 12.79, 9.526], [11.557, 2.933, 8.465], [0.94, 10.385, 2.895], [9.586, 6.63, 7.06], [6.364, 9.683, 7.17], [2.971, 8.729, 9.862], [3.904, 10.893, 9.664], [5.301, 2.64, 9.227], [7.425, 12.162, 2.145], [10.505, 1.357, 0.79], [12.575, 2.137, 1.537], [11.76, 1.466, 5.167], [4.649, 3.203, 12.491], [0.361, 12.45, 8.441], [1.492, 2.0, 0.189], [6.298, 1.327, 2.181], [0.062, 1.524, 7.203], [7.766, 8.352, 1.838], [2.763, 7.938, 5.632], [1.333, 3.946, 4.213], [2.395, 2.205, 6.827], [11.098, 4.757, 7.048], [10.87, 8.729, 3.822], [10.7, 3.635, 5.04], [12.547, 7.164, 3.932], [12.102, 10.724, 4.46], [2.843, 6.539, 12.255], [0.996, 7.475, 0.326], [5.153, 2.793, 3.699], [10.36, 8.543, 8.187], [1.625, 11.275, 0.811], [1.283, 8.057, 2.553], [9.585, 10.718, 7.765], [0.318, 5.508, 7.261], [8.071, 2.233, 6.567], [3.488, 3.33, 10.49], [2.505, 10.21, 6.131], [0.656, 8.383, 9.698], [3.69, 10.147, 0.637], [4.995, 12.84, 6.462], [9.076, 7.744, 5.006], [4.711, 5.937, 2.928], [10.963, 1.042, 11.43], [9.742, 12.585, 2.167], [6.591, 3.705, 7.612], [8.863, 11.544, 5.689], [5.91, 5.462, 6.245], [0.572, 1.744, 3.664], [10.082, 8.838, 1.557], [12.165, 4.903, 3.678], [12.635, 8.787, 11.811], [7.465, 11.346, 8.48], [8.941, 6.858, 11.392], [7.268, 0.028, 6.748], [6.177, 10.901, 10.389], [12.651, 11.029, 12.42], [0.532, 7.416, 6.041], [3.873, 1.41, 5.107], [11.712, 4.311, 1.509], [7.552, 5.824, 7.865], [9.478, 1.915, 8.405], [10.56, 10.956, 0.688], [10.807, 7.502, 12.66], [9.663, 3.557, 0.667], [3.952, 1.097, 8.18], [12.474, 2.653, 10.596], [2.129, 4.44, 6.394], [3.768, 6.157, 6.74], [4.408, 9.958, 2.859], [11.928, 12.073, 10.445], [12.599, 8.866, 7.641], [10.578, 12.499, 4.366], [3.29, 4.101, 2.979], [6.576, 4.835, 4.104], [2.768, 0.379, 1.183], [8.166, 6.473, 3.257], [8.52, 2.986, 4.348], [2.801, 11.143, 4.051], [2.841, 3.804, 0.785], [12.382, 5.816, 12.869], [3.479, 7.866, 3.414], [6.727, 10.084, 3.069], [2.514, 5.403, 10.287]]}}, "run_times": ["melt and quenches on learned NEPs in LAMMPS, and an anneal on PET-MAD-S 1.6, 6 runs (123 atoms): 5,320 to 6,739 s each on 4 vCPUs (AMD EPYC).", "r²SCAN+rVV10 relaxation in VASP, 6 runs (123 atoms): 276 to 482 s each on 16 vCPUs (AMD EPYC, Intel Xeon).", "r²SCAN response to a field in VASP, 2 runs (123 atoms): 480 to 2,360 s each on 16 vCPUs (AMD EPYC, Intel Xeon).", "r²SCAN+rVV10 force constants in VASP, 2 runs (123 atoms): 620 to 671 s each on 16 vCPUs (AMD EPYC, Intel Xeon).", "r²SCAN+rVV10 elastic constants in VASP, 6 runs (123 atoms): 522 to 1,026 s each on 16 vCPUs (AMD EPYC, Intel Xeon).", "HSE06 levels in VASP, 4 runs (123 atoms): 78 to 216 s each on 16 vCPUs (AMD EPYC, Intel Xeon).", "r²SCAN optical spectrum in VASP, 4 runs (123 atoms): 214 to 565 s each on 16 vCPUs (AMD EPYC, Intel Xeon).", "r²SCAN response to a field in VASP, with no result, 2 runs: 41 to 95 s each on 16 vCPUs (AMD EPYC, Intel Xeon)."]}